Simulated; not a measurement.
{"formula": "Tl2B4O5(OH)4·H2O", "space_group": "P-1", "property": "relaxed structure and formation energy", "method": {"name": "r²SCAN", "program": "our DFT code", "known_error": "On oxides and halides in our tests, it missed measured formation enthalpies by 0.07 eV per atom and volumes by 1% on average. Its competing phases and elements may have used any of our builds. Put on one zero, their energies agreed within 0.13 meV per atom in nine of ten, but about one magnetic run in fifty ended in another state."}, "notes": ["A learned potential took the relaxation's first steps, and DFT finished it. No distortion of lower symmetry was looked for, except any that an order of spins or orbitals brings, so the crystal may be unstable against one.", "The values with spin–orbit coupling rest on a further run, with no atom moved. All the others leave it out. In our tests on six compounds, our DFT code and VASP differed by 0.01 eV per atom on average in the coupling's effect on the formation energy.", "The hull is built from a list of measured and predicted phases of these elements, in the same method. Most of those were relaxed by a learned potential and then loosely by DFT, which in a few left the potential's cell as it was.", "Without spin–orbit coupling, which lowers free atoms of Tl, Pb, Bi and Po, the cohesive energy is too high.", "The formation energy leaves out zero-point energy, which matters with so much hydrogen.", "A label such as Tl1 counts that element's sites, in the structure's order.", "The formation energy is relative to hcp Tl, H₂ molecules, α-rhombohedral B and O₂ molecules.", "Our list of phases has no other structure of this formula, so none was compared.", "The gap in r²SCAN is typically 20 to 30% too narrow, by our tests.", "With spin–orbit coupling a gap in r²SCAN is usually too narrow, so it needn't be nearer the real one than the gap without."], "values": {"formation_energy_eV_per_atom": -1.752, "energy_above_hull_meV_per_atom": 5, "cohesive_energy_eV_per_atom": 4.99, "band_gap_eV": 4.76, "gap_is_direct": false, "least_direct_gap_eV": 4.81, "density_g_per_cm3": 4.31, "volume_Å3_per_atom": 10.83, "magnetic_order": "none", "formation_energy_with_spin_orbit_eV_per_atom": -1.734, "band_gap_with_spin_orbit_eV": 4.52, "least_direct_gap_with_spin_orbit_eV": 4.57, "dimensions_of_bonding": 3, "is_polar": false, "nearest_neighbours_Å": {"H–O": 0.97, "B–O": 1.36, "Tl–O": 2.76}, "neighbours": {"Tl1": "7 O at 2.76 to 3.24 Å [1 more O at 3.36 Å]", "Tl2": "9 O at 2.82 to 3.22 Å [2 more O at 3.72 to 3.79 Å]", "H1, H3 and H4": "1 O at 0.97 to 0.98 Å, facing 1 O at 1.79 to 1.89 Å (O–H···O 163 to 175°)", "H2 and H6": "1 O at 0.99 Å, facing 1 O at 1.67 to 1.72 Å (O–H···O 172 to 174°)", "H5": "1 O at 0.97 Å, facing 1 O at 2.04 Å (O–H···O 145°)", "B1 and B3": "3 O at 1.36 to 1.38 Å", "B2 and B4": "4 O at 1.44 to 1.51 Å", "O1 and O5": "1 H at 0.97 to 0.99 Å, 1 B at 1.38 Å and 2 Tl at 2.98 to 3.22 Å", "O2": "2 B at 1.37 and 1.49 Å (119° apart) and 2 Tl at 2.76 and 3.07 Å", "O3": "2 B at 1.36 and 1.50 Å (120° apart) and 2 Tl at 2.77 and 3.22 Å", "O4": "1 H at 0.98 Å, 1 B at 1.44 Å and 3 Tl (1 at 2.80, 1 at 3.11 and 1 at 3.24 Å)", "O6 and O8": "2 B at 1.36 to 1.51 Å (119 to 120° apart) and 1 Tl at 2.82 to 2.92 Å", "O7": "1 H at 0.98 Å, 1 B at 1.45 Å and 1 Tl at 3.03 Å (B–O–Tl 92°)", "O9": "2 B at 1.45 and 1.47 Å (111° apart)", "O10": "2 H at 0.97 and 0.99 Å (109° apart) and 2 Tl at 2.97 and 3.23 Å (Tl–O–Tl 78°)"}, "shortest_distances_of_other_pairs_Å": {"Tl–B": 3.32, "Tl–Tl": 3.87}, "lowest_mixture_of_other_formulas": [{"formula": "Tl2B4O5(OH)4", "space_group": "Pbcn", "share_of_atoms": 0.864, "formation_energy_eV_per_atom": -1.869, "structure_is_by_analogy": true}, {"formula": "H2O", "space_group": "Cmc2_1", "share_of_atoms": 0.136, "formation_energy_eV_per_atom": -1.045, "structure_is_from": "the Materials Project"}], "energy_above_that_mixture_meV_per_atom": 5}, "structure": {"cell": {"a": 7.275, "b": 7.948, "c": 9.02, "alpha": 69.32, "beta": 88.72, "gamma": 77.88}, "sites": [["Tl", "2i", 0.07, 0.1323, 0.1892], ["Tl", "2i", 0.2086, 0.5699, 0.2106], ["H", "2i", 0.1101, 0.7528, 0.4867], ["H", "2i", 0.3662, 0.6633, 0.8289], ["H", "2i", 0.3759, 0.6376, 0.522], ["H", "2i", 0.3657, 0.927, 0.0652], ["H", "2i", 0.455, 0.1939, 0.3716], ["H", "2i", 0.5012, 0.9115, 0.7505], ["B", "2i", 0.147, 0.2409, 0.5788], ["B", "2i", 0.2692, 0.1213, 0.8569], ["B", "2i", 0.3116, 0.4313, 0.8297], ["B", "2i", 0.46, 0.2698, 0.6505], ["O", "2i", 0.0047, 0.2796, 0.4654], ["O", "2i", 0.1204, 0.1506, 0.7347], ["O", "2i", 0.2306, 0.2866, 0.9057], ["O", "2i", 0.2569, 0.9581, 0.9907], ["O", "2i", 0.2859, 0.5763, 0.8831], ["O", "2i", 0.3099, 0.2963, 0.5286], ["O", "2i", 0.3591, 0.7409, 0.4204], ["O", "2i", 0.4198, 0.4348, 0.7018], ["O", "2i", 0.455, 0.1069, 0.7882], ["O", "2i", 0.4701, 0.2113, 0.2604]], "relaxed_in": "r²SCAN", "before_relaxation": {"source": "a guess, made by putting other elements into another crystal's structure, and relaxing or resizing it with learned potentials", "space_group": "P-1", "cell": {"a": 7.27, "b": 7.936, "c": 9.098, "alpha": 68.62, "beta": 88.04, "gamma": 75.53}, "sites": [["Tl", "2i", 0.0811, 0.1311, 0.1927], ["Tl", "2i", 0.2059, 0.5854, 0.1993], ["H", "2i", 0.1042, 0.7639, 0.4894], ["H", "2i", 0.3563, 0.6589, 0.8243], ["H", "2i", 0.3719, 0.6385, 0.5209], ["H", "2i", 0.3724, 0.9246, 0.0659], ["H", "2i", 0.4523, 0.205, 0.3687], ["H", "2i", 0.4988, 0.9016, 0.7519], ["B", "2i", 0.152, 0.2313, 0.5767], ["B", "2i", 0.2731, 0.114, 0.8539], ["B", "2i", 0.3036, 0.4281, 0.8231], ["B", "2i", 0.4612, 0.2639, 0.6471], ["O", "2i", 0.0109, 0.2673, 0.4635], ["O", "2i", 0.1256, 0.1427, 0.7328], ["O", "2i", 0.2265, 0.2821, 0.9003], ["O", "2i", 0.2679, 0.9486, 0.9893], ["O", "2i", 0.2752, 0.5734, 0.8769], ["O", "2i", 0.3132, 0.2876, 0.526], ["O", "2i", 0.3555, 0.7467, 0.4212], ["O", "2i", 0.4111, 0.4321, 0.6952], ["O", "2i", 0.4615, 0.099, 0.7863], ["O", "2i", 0.4783, 0.2218, 0.2595]]}}, "notes_on_the_results": {"notes": ["Through its 7 O, Tl1 shares a face with 1 Tl, edges with 3 Tl and 2 B, and corners with 4 B. Through its 9 O, Tl2 shares a face with 1 Tl, edges with 2 Tl and 3 B, and corners with 6 B. Through its 3 to 4 O, each B shares edges with 0 to 3 Tl, and corners with 1 to 5 Tl and 2 to 3 B (B–O–B 111 to 120°).", "The relaxed crystal is itself among the listed phases, one built by analogy with a form of KH₃B₂O₅.", "No moments survive from a start with parallel spins.", "The band gap is indirect, from a point near k = (0.25, 0.28, −0.33) to a point near k = (−0.4, 0.06, 0.31). The least direct gap lies at a point near k = (−0.4, 0.04, 0.3). Here k is in the reciprocal axes of the conventional cell."]}, "run_times": {"relaxation_and_ground_state": ["The learned potential PET-MAD, first guess at the structure, which DFT may not use (44 atoms): 21 s on 4 vCPUs (Intel Xeon).", "Our DFT code, r²SCAN single point, 2 runs (44 atoms): 10 s (18 k-points) and 14 s (24 k-points, spin-polarised) on 16 vCPUs (Intel Xeon).", "Our DFT code, r²SCAN relaxation, 2 runs (44 atoms): 36 s (100 k-points, 2 steps) and 52 s (24 k-points, 12 steps) on 16 vCPUs (Intel Xeon).", "Our DFT code, r²SCAN single point with band energies, 3 runs (44 atoms, 24 k-points): from 13 s (bands at 53 k-points) to 26 s (bands at 108 k-points) on 16 vCPUs, summing to 59 s.", "Our DFT code, r²SCAN+SOC single point with band energies, 2 runs (44 atoms, 18 k-points): 38 s (bands at 15 k-points) and 38 s (with a search for the band edges over many further k-points) on 16 vCPUs (Intel Xeon).", "Together these used 67 vCPU-minutes."]}}